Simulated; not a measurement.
{"formula": "Ir2S3", "space_group": "Pbcn", "property": "relaxed structure and ground state", "method": {"name": "r²SCAN+D4", "program": "dft", "in_general": "The crystal is relaxed with density functional theory in a plane-wave PAW code, using r²SCAN+D4, with spin. That is r²SCAN, a meta-GGA functional, with the D4 correction for dispersion forces. DFT starts from a learned potential's guess (PET-MAD or PET-OMat) where that lies near the starting structure, and from the starting structure too where the guess goes far. A few collinear magnetic orders are tried wherever a moment survives, and the relaxation keeps the starting symmetry unless such an order lowers it. All this is at 0 K, for perfectly ordered crystals, without zero-point energy, spin–orbit coupling or a Hubbard U. D4 adds an attraction between pairs of atoms, whose strength goes by their elements, their numbers of neighbours and their estimated charges, and a term for triples. For many elements the pairs' strength can change abruptly with the number of neighbours, which put steps of up to 40 meV per atom in the energies of their measured crystals as we scaled the cells. Such steps turned up with Be, Na, Mg, K, Ca, Cr, Mn, Fe, Co, Ni, Rb, Sr, Tc, Ru, Pd, In, Sn, Cs, Ba, Eu, Re, Os, Tl and Pb, though seldom with some of them. Smaller ones, of up to about 7 meV per atom, also turned up with some of the other elements, most often Mo and W."}, "values": {"volume_Å3_per_atom": 15.66, "density_g_per_cm3": 10.2, "formation_energy_eV_per_atom": -0.527, "band_gap_eV": 1.1, "least_direct_gap_eV": 1.16, "magnetic_order": "none"}, "structure": {"cell": {"a": 8.474, "b": 6.01, "c": 6.148}, "sites": [["Ir", "8d", 0.108, 0.2493, 0.0298], ["S", "4c", 0, 0.5451, 0.25], ["S", "8d", 0.1503, 0.1092, 0.3909]], "relaxed_in": "r²SCAN+D4", "starting_structure": "a calculated one from the Materials Project", "before_relaxation": {"space_group": "Pbcn", "cell": {"a": 8.514, "b": 6.04, "c": 6.175}, "sites": [["Ir", "8d", 0.108, 0.2492, 0.0296], ["S", "4c", 0, 0.5447, 0.25], ["S", "8d", 0.1501, 0.1094, 0.3911]]}}, "notes_on_the_results": {"notes": ["Relaxed Ir₂S₃: space group Pbcn, 20 atoms in the primitive cell, 15.66 Å³ per atom, 10.20 g/cm³", "Neighbours: Ir has 6 S at 2.31 to 2.42 Å [IrS₆ octahedron, angles 78 to 109°]. S1 has 4 Ir (2 at 2.31 and 2 at 2.42 Å). S2 has 4 Ir (1 at 2.35, 1 at 2.38 and 2 at 2.40 Å). The shortest Ir–Ir distance is 3.27 Å.", "Formation energy: −0.527 eV per atom, from fcc Ir (space group Fm-3m) and orthorhombic S₈ (space group Fddd).", "Magnetism: no moments survive from a start with parallel spins.", "Band gap (r²SCAN+D4): 1.10 eV, indirect, from Γ to a point near k = (0, 0.27, 0). At their nearest, the two edges' k-points lie 0.28 Å⁻¹ apart. The least direct gap is 1.16 eV, at Γ. Here k is in the reciprocal axes of the conventional cell."]}, "run_times": {"this_calculation": ["r²SCAN+D4 single point, 2 runs (20 atoms): 12 s (36 k-points, spin-polarised) and 24 s (108 k-points) on 4 vCPUs (AMD EPYC).", "r²SCAN+D4 relaxation (20 atoms, 36 k-points, 6 steps): 18 s on 16 vCPUs (Intel Xeon).", "r²SCAN+D4 single point with band energies (20 atoms, 36 k-points, bands at 73 k-points): 12 s on 16 vCPUs (AMD EPYC).", "r²SCAN+D4 single point with band energies, 2 runs (20 atoms, 36 k-points): 9 s (bands at 7 k-points) and 15 s (bands at 21 k-points) on 4 vCPUs (AMD EPYC).", "Together these used 12 vCPU-minutes."]}}